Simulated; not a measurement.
{"formula": "Y2Au3Al4Si2", "space_group": "Cmmm", "property": "optical response and colour of a metal", "method": {"name": "r²SCAN", "program": "dft", "known_error": "In our tests on 21 metals, its reflectance near 633 nm missed the measured one by 4 percentage points in the median, but by 19 to 28 in copper, TiN and AuAl₂, and in an earlier test by 38 in VN."}, "notes": ["The spectrum is that of independent particles, without local fields or spin–orbit coupling. The free electrons' damping isn't calculated, but taken as 0.1 eV. The transitions between bands are smeared by 0.1 eV, and their lifetimes, which would smooth peaks and dips, are left out.", "A reflectance is a flat surface's at normal incidence, and the colour is that of its mirror reflection in daylight. They and ε are means over polarisations. The film is free-standing and has that mean ε, and the sunlight is AM1.5G. The sphere is far smaller than the wavelength, and a value for a range is a mean over photon energy. The dip is the lowest clear local minimum from 390 to 750 nm, and its place is only rough.", "r²SCAN puts the filled d bands of Au too high, so any transitions from them begin too low, in a true metal by some tenths of an eV.", "The lowest plasmon is taken as the first energy at which ε₁ rises through zero with an ε₂ under 2, or under 5 if that zero is sharp. The strongest peak of energy loss can lie far higher. Over 8 eV ε₁ often grazes zero, so the plasmon can be many eV wide, and another zero could have counted. Its energy hasn't been tested against measurement."], "values": {"unscreened_plasma_energy_of_free_electrons_eV": 4.51, "least_unscreened_plasma_energy_over_polarisations_eV": 3.17, "polarisation_of_plasmon_and_onset": "along c", "lowest_plasmon_eV": 15.51, "interband_onset_eV": null, "reflectance_percent": {"450 nm": 43, "550 nm": 47, "633 nm": 53, "650 nm": 55}, "permittivity_at_633_nm": {"ε1": -4.0, "ε2": 13}, "dip_in_reflectance": {"wavelength_nm": 480, "reflectance_percent": 42}, "interband_ε2": {"0.5 eV": 75, "0.75 eV": 48, "1 eV": 30, "1.25 eV": 27, "1.5 eV": 24, "2 eV": 13, "3 eV": 13, "5 eV": 7.6}, "plasmonic_quality_−ε1/ε2_at_633_nm": 0.3, "colour_CIELAB": {"L*": 75, "a*": 4, "b*": 5, "C*": 6}, "sunlight_absorbed_by_an_opaque_piece_percent": 40, "daylight_through_a_10_nm_film_percent": 34, "width_of_hyperbolic_range_eV": 0.0, "absorption_of_a_small_sphere_in_water_um2_per_um3": {"400 to 700 nm": 18, "700 to 1350 nm": 5.6}, "mean_interband_ε2_from_800_to_2500_nm": 37}, "structure": {"cell": {"a": 4.203, "b": 24.017, "c": 4.142}, "sites": [["Y", "4i", 0, 0.1798, 0], ["Au", "2a", 0, 0, 0], ["Au", "4j", 0, 0.3743, 0.5], ["Al", "4i", 0, 0.4374, 0], ["Al", "4j", 0, 0.0644, 0.5], ["Si", "4j", 0, 0.274, 0.5]], "relaxed_in": "r²SCAN", "starting_structure": "a calculated one, made by putting other elements into a structure from the Materials Project or the Crystallography Open Database and relaxing it with the learned potential PET-OMat"}, "ground_state": {"method": "r²SCAN", "program": "dft", "energy_above_hull_meV_per_atom": 0, "magnetic_order": "none"}, "notes_on_the_results": {"notes": ["The free electrons' plasma energy is 4.51 eV (4.8 along a, 3.2 along b and 5.3 along c). The plasmon is given for light polarised along c, where the crystal conducts best. That polarisation's ε₁ first rises through zero at 2.09 eV, but with an ε₂ of 9.5 that is too damped to count as a plasmon. The lowest zero that is sharp, or has little loss, is the plasmon at 15.51 eV.", "Up to 8 eV, the mean ε₂ of the transitions between bands has a local peak of 14 at 3.5 eV. For light polarised along c, the ε₂ of the transitions between bands is already over 1 at 0.3 eV, the lowest energy that is looked at, so no onset is given. A clear window, in which it stays under 1 just above the plasmon, is looked for only where the plasmon lies under 5 eV.", "At 633 nm, by axis, ε is −6.7 + 13i along a, −4.4 + 18i along b and −1.1 + 9.4i along c. Depending on the polarisation, it reflects 59% along a, 57% along b and 44% along c, a contrast of 16 points by the unrounded values.", "The absorption of a small sphere of it in water has no strong, clear peak between 0.5 and 5 eV, but rises to 70 μm² per μm³ by 5 eV. The sphere's plasmon needs ε₁ near −3.5 and a small ε₂.", "From 0.95 eV to 1.55 eV, ε₁ is negative for one polarisation and positive for another, and that is the widest of several such stretches. But to count as hyperbolic it has to be larger in size than ε₂ in both, and no such range is 0.05 eV wide. Within that stretch it comes nearest at 1.04 eV, where ε is −19 + 38i along a, 3.6 + 36i along b and −26 + 20i along c."]}, "run_times": {"this_property": ["r²SCAN single point with independent-particle optics (11 atoms, 280 k-points, 71 empty bands): 21 min on 4 vCPUs (AMD EPYC)."]}}